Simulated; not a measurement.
{"title": "SiHCl₃(g) → SiHCl₂* + Cl*, at whichever two nearby dimer atoms give the lowest path (bare Ge and bare Ge) on Ge(001)-2×1, strained by −1.5% in its plane", "sort": "dissociative adsorption", "process": "epitaxy on Ge from the vapour, or its doping, pretreatment or contamination", "equation": "SiHCl₃(g) → SiHCl₂* + Cl*", "surface": "Ge(001)-2×1, strained by −1.5% in its plane: rows of dimers, eight to a cell. It is clean. The site is whichever two nearby dimer atoms give the lowest path (Ge and Ge), which are bare. In the equation, * marks a group on the surface.", "molecules": ["trichlorosilane"], "series": [{"series": "dissociative adsorption, as the strain changes (reaction: SiHCl₃(g) → SiHCl₂* + Cl*; crystal: Ge; face: (001)-2×1; cover of the other sites: none; at whichever two nearby dimer atoms give the lowest path (bare Ge and bare Ge))", "what_changes": "the strain", "here": "strained by −1.5% in its plane"}, {"series": "dissociative adsorption, as the crystal changes (reaction: SiHCl₃(g) → SiHCl₂* + Cl*; face: (001)-2×1; cover of the other sites: none; site: whichever two nearby dimer atoms give the lowest path; strain: strained by −1.5% in its plane)", "what_changes": "the crystal", "here": "Ge, at whichever two nearby dimer atoms give the lowest path (bare Ge and bare Ge)"}, {"series": "dissociative adsorption, as the reaction changes (crystal: Ge; face: (001)-2×1; cover of the other sites: none; strain: strained by −1.5% in its plane; at whichever two nearby dimer atoms give the lowest path (bare Ge and bare Ge))", "what_changes": "the reaction", "here": "SiHCl₃(g) → SiHCl₂* + Cl*"}], "method": {"slab": "The slab has 7 atomic layers, and was built, before its strain, at the bulk's r²SCAN+rVV10 lattice constants. Its lowest two layers are held, as is the underside's ending of H. The top's reconstruction and cover were chosen, and weren't tested against others. For this record DFT relaxed all but the 64 held atoms of the slab's 144 (Ge₁₁₂H₃₂), in a periodic cell of 15.76 by 15.76 Å at 90° (2.48 nm²) that is 27.5 Å high.", "dft": "Plane-wave PAW DFT in our DFT code, with a cutoff of 510 eV (around which the plane waves fade out), the single k-point (0.25, 0.25), Gaussian smearing of 0.02 eV and a dipole correction. Each gas is one molecule in a box, at the same cutoff. Structures were converged on r²SCAN+rVV10's own forces, to 0.03 eV/Å unless a doubt says otherwise, by our optimiser, in which a learned potential only chooses the next point. Each energy is then a single point with a search for lower electronic states, magnetic ones included. The values in HSE06-D3(BJ), rev-vdW-DF2 and RPBE are such single points on r²SCAN+rVV10's structures, and not those methods' own minima or saddles. RPBE has no dispersion term, so can put a state that dispersion binds, as it does a large adsorbed molecule, far too high.", "search": "Paths were searched with the potential PET-MAD (PET-MAD-S 1.6, learned from r²SCAN without spin), with D3(BJ) added. From 10 choices of reacting atoms it relaxed 112 poses with the bonds half made, tried to climb from 22 of them to saddles, and drove the bonds from 10 other starts, and found 8 paths, repeats included. The choices were of these sorts: the two halves go to the two atoms of one dimer; the two halves go to neighbouring atoms of two dimers in one row; the two halves go to facing atoms of two dimer rows; the two halves go to opposite ends of two neighbouring dimers. 5 of the lowest paths were then tried in DFT. The record gives one that runs downhill from the gas if there is one, and otherwise the lowest, preferring those without side reactions. Each saddle has a negative curvature in DFT, and was followed down on both sides. A lower path, or another reaction altogether, may exist. Any barrier between the gas and the path's start wasn't searched for in DFT.", "zero_point_terms": "They are harmonic, from the vibrations of 11 atoms at and around the reacting bonds, with all the others held. Each is for r²SCAN+rVV10's own states, and needn't suit a method whose value is between others.", "warnings": "The optimiser's points go through the program's interface for dynamics, which can warn of a trajectory's energy whenever the search jumps to an unrelated structure. A real change of electronic state at a given structure shows against its single point, and is then listed as a doubt."}, "known_errors": ["This sort of step missed our check against measurements. Against 3 measured activation energies of hydrides' and HCl's sticking on Si(001) and Ge(001), with zero-point terms added and the lowest of our mechanisms for each, r²SCAN+rVV10 was off by 0.33 eV on average (98% of their mean size), and too low in each. On the same structures the error was 0.26 eV (77%) in HSE06-D3(BJ), 0.21 eV (62%) in rev-vdW-DF2, 0.19 eV (57%) in RPBE. An apparent activation energy of sticking is only a rough measure of the saddle's energy from the gas.", "In 94 random steps of this kind, a second search with two to four times the tries found a path more than 0.1 eV lower, or one with no barrier, in 6, where barriers averaged 1.0 eV. Six slower ones hadn't ended, and neither search can find a mechanism that wasn't among its routes.", "On our structures, mostly of non-metals, VASP's single points repeated 133 of r²SCAN+rVV10's barriers to 0.008 eV on average (1% of their mean size), and 159 reaction energies to 0.012 eV (1%). A finer k-mesh moved such values by under 0.01 eV on average (under 1%), and by 0.17 eV at most.", "Energies are electronic ones, extrapolated to no smearing, with no zero-point, thermal or entropy terms and no spin–orbit coupling. They hold for this slab and coverage, and the slab's size wasn't varied for this case."], "reacting_bonds": {"site_and_mechanism": "the two halves go to the two atoms of one dimer", "bonds_to_form": ["Si145–Ge12", "Cl146–Ge11"], "bonds_to_break": ["Si145–Cl146"]}, "outcome": "One saddle was found on the path.", "values": [{"quantity": "barrier", "definition": "The energy of the saddle less that of the path's start.", "eV": {"r²SCAN+rVV10": 0.37, "HSE06-D3(BJ)": 0.38, "rev-vdW-DF2": 0.41, "RPBE": 0.55}, "agreement": "The slab's 3 methods with dispersion span 0.04 eV, or 11% of r²SCAN+rVV10's value.", "zero_point_term_to_add_eV": {"r²SCAN+rVV10": -0.02}}, {"quantity": "saddle's energy from the gas", "definition": "The energy of the saddle less that of the reactants apart. It's negative where the saddle lies below the gas's level.", "eV": {"r²SCAN+rVV10": -0.03, "HSE06-D3(BJ)": -0.16, "rev-vdW-DF2": 0.07, "RPBE": 0.72}, "agreement": "The slab's 3 methods with dispersion disagree on the sign, and span 0.23 eV.", "zero_point_term_to_add_eV": {"r²SCAN+rVV10": -0.01}}, {"quantity": "reverse barrier", "definition": "The energy of the saddle less that of the path's end.", "eV": {"r²SCAN+rVV10": 1.59, "HSE06-D3(BJ)": 1.68, "rev-vdW-DF2": 1.41, "RPBE": 1.33}, "agreement": "The slab's 3 methods with dispersion span 0.27 eV, or 17% of r²SCAN+rVV10's value.", "zero_point_term_to_add_eV": {"r²SCAN+rVV10": -0.02}}, {"quantity": "largest rise", "definition": "Each method's own largest rise from one state to a later one, between the reactants and the products, among the states that it calculated. In r²SCAN+rVV10 it's from the path's start to the saddle.", "eV": {"r²SCAN+rVV10": 0.37, "HSE06-D3(BJ)": 0.38, "rev-vdW-DF2": 0.41, "RPBE": 0.72}, "agreement": "The slab's 3 methods with dispersion span 0.04 eV, or 11% of r²SCAN+rVV10's value.", "zero_point_term_to_add_eV": {"r²SCAN+rVV10": -0.02}}, {"quantity": "adsorption energy", "definition": "The energy of the path's start less that of the reactants apart. It's negative where the gas binds, before it reacts. Only places near the reacting sites were searched.", "eV": {"r²SCAN+rVV10": -0.4, "HSE06-D3(BJ)": -0.54, "rev-vdW-DF2": -0.35, "RPBE": 0.17}, "agreement": "The slab's 3 methods with dispersion agree on the sign, and span 0.19 eV, or 48% of r²SCAN+rVV10's value. RPBE, without dispersion, has the opposite sign to r²SCAN+rVV10.", "zero_point_term_to_add_eV": {"r²SCAN+rVV10": 0.01}}, {"quantity": "reaction energy", "definition": "The energy of the path's end less that of the reactants apart. It's negative where the step releases energy. The product is the minimum in which this path ends, and may not be the lowest.", "eV": {"r²SCAN+rVV10": -1.61, "HSE06-D3(BJ)": -1.84, "rev-vdW-DF2": -1.34, "RPBE": -0.62}, "agreement": "The slab's 3 methods with dispersion agree on the sign, and span 0.50 eV, or 31% of r²SCAN+rVV10's value. RPBE, without dispersion, has the same sign as r²SCAN+rVV10.", "zero_point_term_to_add_eV": {"r²SCAN+rVV10": 0.01}}], "rate_constants": {"about": "log₁₀ of rates in s⁻¹ over one saddle at one site, by harmonic transition-state theory. Each takes its method's energies, and r²SCAN+rVV10's quantum vibrations of the atoms that the zero-point terms cover, with those under 50 cm⁻¹ raised to that. The spread is that of the methods with dispersion. It isn't the whole error, since tunnelling, other paths, anharmonic motion and the other atoms' entropy are left out. None is given where a barrier is too low for the theory, or from a molecule that the method binds by under 3kT. They haven't been checked against measurements, and aren't rates of growth or etching.", "tables": [{"of": "From the gas over the saddle. It's for a free site and an ideal gas at 1 Torr, and holds while adsorbed molecules mostly desorb again. None is given where they would mostly fill the site.", "rates": [{"celsius": 300, "log10_per_second": {"r²SCAN+rVV10": 0.5, "HSE06-D3(BJ)": 1.6, "rev-vdW-DF2": -0.3, "RPBE": -6.0}, "spread_in_decades": 1.9}, {"celsius": 400, "log10_per_second": {"r²SCAN+rVV10": 0.6, "HSE06-D3(BJ)": 1.5, "rev-vdW-DF2": -0.1, "RPBE": -5.0}, "spread_in_decades": 1.6}, {"celsius": 500, "log10_per_second": {"r²SCAN+rVV10": 0.6, "HSE06-D3(BJ)": 1.5, "rev-vdW-DF2": 0.0, "RPBE": -4.2}, "spread_in_decades": 1.5}]}, {"of": "From the path's start over the saddle. The molecule can desorb instead, so this doesn't rank gases by how readily they react.", "rates": [{"celsius": 300, "log10_per_second": {"r²SCAN+rVV10": 8.5, "HSE06-D3(BJ)": 8.5, "rev-vdW-DF2": 8.2, "RPBE": null}, "spread_in_decades": 0.3}, {"celsius": 400, "log10_per_second": {"r²SCAN+rVV10": 9.0, "HSE06-D3(BJ)": 8.9, "rev-vdW-DF2": 8.7, "RPBE": null}, "spread_in_decades": 0.3}, {"celsius": 500, "log10_per_second": {"r²SCAN+rVV10": 9.3, "HSE06-D3(BJ)": 9.3, "rev-vdW-DF2": 9.1, "RPBE": null}, "spread_in_decades": 0.2}]}, {"of": "Backwards from the path's end over the saddle.", "rates": [{"celsius": 300, "log10_per_second": {"r²SCAN+rVV10": -1.7, "HSE06-D3(BJ)": -2.5, "rev-vdW-DF2": -0.1, "RPBE": 0.5}, "spread_in_decades": 2.4}, {"celsius": 400, "log10_per_second": {"r²SCAN+rVV10": 0.4, "HSE06-D3(BJ)": -0.3, "rev-vdW-DF2": 1.7, "RPBE": 2.3}, "spread_in_decades": 2.0}, {"celsius": 500, "log10_per_second": {"r²SCAN+rVV10": 1.9, "HSE06-D3(BJ)": 1.3, "rev-vdW-DF2": 3.0, "RPBE": 3.5}, "spread_in_decades": 1.7}]}]}, "notes": ["A separate search over sites and conformers found no product of this equation alone that lies more than 0.05 eV below this path's."], "states": {"about": "All of these are r²SCAN+rVV10's, unless a key names another method. An atom's number is its place in the cell, and a bonded neighbour is any atom within about 1.3 times the sum of the covalent radii, which at a saddle can be a mere contact. Energies count from the surface before the step, with any arriving gas far away. An imaginary wavenumber is from DFT's curvature along a direction that the optimiser's model gave, so its size is a lower limit. Stiff vibrations are the harmonic ones above 1300 cm⁻¹, of the atoms around the reacting bonds alone. Bader's charges are left out where their basins were doubtful, and on a slab with covalent bonds between like atoms, where their signs can mislead. Löwdin's are on another scale, and are too positive by the electrons that their orbitals miss, as their mean shows. A slab's gap and edges are those of the whole thin slab at its k-points, surface states and underside included, so they aren't the material's own. Those points omit Γ, so they can overstate even the slab's gap, and serve only to compare states. Where a molecule has no bound empty level, its LUMO is a state of its box. The dipole is the whole cell's, and is positive where its positive end is on top.", "in_order": [{"state": "the surface before the step", "is": "a minimum", "bonded_neighbours_Å": {"Ge11": "Ge27 2.43, Ge23 2.43, Ge12 2.52", "Ge12": "Ge24 2.51, Ge28 2.51, Ge11 2.52"}, "loewdin_charges_e": {"Ge11": 0.21, "Ge12": -0.09, "mean of all atoms": 0.03}, "gap_eV": {"r²SCAN+rVV10": 0.79, "HSE06-D3(BJ)": 1.15}, "band_edges_from_the_vacuum_eV": {"r²SCAN+rVV10": {"highest_filled": -5.12, "lowest_empty": -4.32}, "HSE06-D3(BJ)": {"highest_filled": -5.21, "lowest_empty": -4.06}}, "dipole_e_Å": -0.1}, {"state": "the arriving gas", "is": "a molecule of SiHCl₃", "lengths_Å": {"Si145–Cl146": 2.03}, "stiff_vibrations_per_cm": [2303], "bonded_neighbours_Å": {"Si145": "H149 1.47, Cl148 2.03, Cl146 2.03, Cl147 2.03", "Cl146": "Si145 2.03"}, "loewdin_charges_e": {"Si145": 1.09, "Cl146": -0.22, "mean of all atoms": 0.07}, "homo_lumo_gap_eV": {"r²SCAN+rVV10": 7.45, "HSE06-D3(BJ)": 8.21}}, {"state": "the path's start", "is": "a minimum", "energy_eV": -0.4, "lengths_Å": {"Si145–Ge12": 3.97, "Cl146–Ge11": 2.93, "Si145–Cl146": 2.06}, "stiff_vibrations_per_cm": [2300], "bonded_neighbours_Å": {"Ge11": "Ge27 2.43, Ge23 2.43, Ge12 2.55", "Ge12": "Ge28 2.51, Ge24 2.52, Ge11 2.55", "Si145": "H149 1.47, Cl147 2.02, Cl148 2.02, Cl146 2.06", "Cl146": "Si145 2.06"}, "loewdin_charges_e": {"Ge11": 0.2, "Ge12": -0.12, "Si145": 1.07, "Cl146": -0.16, "mean of all atoms": 0.03}, "gap_eV": {"r²SCAN+rVV10": 0.81, "HSE06-D3(BJ)": 1.17}, "dipole_e_Å": 0.03}, {"state": "the saddle", "is": "a saddle", "energy_eV": -0.03, "lengths_Å": {"Si145–Ge12": 2.71, "Cl146–Ge11": 2.57, "Si145–Cl146": 2.19}, "angles_deg": {"Cl146–Si145–Ge12": 84, "Si145–Cl146–Ge11": 100}, "imaginary_wavenumber_per_cm": 40, "stiff_vibrations_per_cm": [2061], "bonded_neighbours_Å": {"Ge11": "Ge23 2.43, Ge27 2.43, Ge12 2.49, Cl146 2.57", "Ge12": "Ge24 2.45, Ge28 2.46, Ge11 2.49, Si145 2.71", "Si145": "H149 1.49, Cl147 2.06, Cl148 2.09, Cl146 2.19, Ge12 2.71", "Cl146": "Si145 2.19, Ge11 2.57"}, "loewdin_charges_e": {"Ge11": 0.21, "Ge12": -0.09, "Si145": 0.94, "Cl146": -0.12, "mean of all atoms": 0.03}, "gap_eV": {"r²SCAN+rVV10": 0.85, "HSE06-D3(BJ)": 1.21}, "dipole_e_Å": -0.48}, {"state": "the path's end", "is": "a minimum", "energy_eV": -1.61, "lengths_Å": {"Si145–Ge12": 2.36, "Cl146–Ge11": 2.2, "Si145–Cl146": 4.11}, "stiff_vibrations_per_cm": [2244], "bonded_neighbours_Å": {"Ge11": "Cl146 2.20, Ge27 2.45, Ge23 2.45, Ge12 2.50", "Ge12": "Si145 2.36, Ge28 2.44, Ge24 2.44, Ge11 2.50", "Si145": "H149 1.48, Cl148 2.06, Cl147 2.07, Ge12 2.36", "Cl146": "Ge11 2.20"}, "loewdin_charges_e": {"Ge11": 0.3, "Ge12": -0.05, "Si145": 0.82, "Cl146": -0.27, "mean of all atoms": 0.03}, "gap_eV": {"r²SCAN+rVV10": 0.84, "HSE06-D3(BJ)": 1.21}, "dipole_e_Å": -0.29}]}, "structures": {"about": "Positions in Å of the reacting groups and the atoms that hold them, with the vacuum along +z. The slab is periodic in its plane, so two bonded atoms may be printed a cell apart. The minima and saddles are r²SCAN+rVV10's.", "the path's start": "Ge11 8.83 7.88 15.05; Ge12 11.24 7.89 15.86; Ge23 7.97 5.77 14.19; Ge24 11.73 6.06 14.21; Ge27 7.96 9.99 14.20; Ge28 11.73 9.72 14.21; Si145 8.77 6.91 18.81; Cl146 7.36 7.79 17.59; Cl147 9.82 8.38 19.72; Cl148 7.80 5.79 20.18; H149 9.65 6.08 17.98", "the saddle": "Ge11 8.70 7.87 15.06; Ge12 11.13 7.88 15.58; Ge23 7.94 5.73 14.19; Ge24 11.75 5.98 14.15; Ge27 7.94 10.02 14.20; Ge28 11.75 9.81 14.19; Si145 10.55 7.00 18.07; Cl146 8.54 7.73 17.62; Cl147 11.85 8.39 18.87; Cl148 9.93 6.07 19.84; H149 10.97 5.76 17.36", "the path's end": "Ge11 8.53 7.89 15.31; Ge12 11.03 7.90 15.38; Ge23 7.97 5.78 14.21; Ge24 11.75 5.92 14.15; Ge27 7.96 9.99 14.19; Ge28 11.72 9.85 14.09; Si145 11.98 8.20 17.52; Cl146 7.89 7.90 17.41; Cl147 14.01 7.84 17.41; Cl148 11.70 10.16 18.07; H149 11.47 7.36 18.62"}, "run_times": ["relaxations with the learned potential PET-MAD and D3(BJ) (144 atoms): 49 s on 8 vCPUs (AMD EPYC).", "r²SCAN+rVV10 relaxation in our DFT code, with the learned potential PET-MAD choosing the steps, 8 runs (144 to 149 atoms): 124 to 697 s each on 16 vCPUs (AMD EPYC, Intel Xeon).", "r²SCAN+rVV10 single point in our DFT code, with a search for lower electronic states, 11 runs (144 to 149 atoms): 292 to 1,019 s each on 16 vCPUs (AMD EPYC, Intel Xeon, Intel Xeon 6975P-C).", "search for the step's paths with the learned potential PET-MAD and D3(BJ) (149 atoms): 5,555 s on 16 vCPUs (AMD EPYC).", "r²SCAN+rVV10 relaxation of a molecule in our DFT code, with the learned potential PET-MAD choosing the steps (5 atoms): 15 s on 8 vCPUs (AMD EPYC).", "r²SCAN+rVV10 single point of a molecule in our DFT code, with a search for lower electronic states (5 atoms): 18 s on 8 vCPUs (AMD EPYC).", "r²SCAN+rVV10 search for saddles and their ends in our DFT code, with the learned potential PET-MAD choosing the steps (149 atoms): 10,109 s on 16 vCPUs (Intel Xeon).", "rev-vdW-DF2 single point of a molecule in our DFT code, with a search for lower electronic states (5 atoms): 12 s on 8 vCPUs (AMD EPYC).", "RPBE single point of a molecule in our DFT code, with a search for lower electronic states (5 atoms): 7 s on 8 vCPUs (AMD EPYC).", "HSE06-D3(BJ) single point of a molecule in our DFT code, with a search for lower electronic states (5 atoms): 16 s on 8 vCPUs (AMD EPYC).", "rev-vdW-DF2 single point in our DFT code, with a search for lower electronic states (144 atoms): 296 s on 16 vCPUs (AMD EPYC).", "RPBE single point in our DFT code, with a search for lower electronic states (144 atoms): 194 s on 16 vCPUs (AMD EPYC).", "HSE06-D3(BJ) single point in our DFT code, with a search for lower electronic states (144 atoms): 33 s on one H200.", "rev-vdW-DF2 single points on 3 structures in our DFT code, with a search for lower electronic states (149 atoms): 643 s on 16 vCPUs (AMD EPYC).", "RPBE single points on 3 structures in our DFT code, with a search for lower electronic states (149 atoms): 1,166 s on 16 vCPUs (Intel Xeon).", "a run of our DFT code that needed more memory (149 atoms): 1,532 s on 16 vCPUs (Intel Xeon).", "HSE06-D3(BJ) single points on 3 structures in our DFT code, with a search for lower electronic states (149 atoms): 7,734 s on 32 vCPUs (Intel Xeon).", "r²SCAN+rVV10 force constants by finite differences in our DFT code, 4 runs (144 to 149 atoms): 1,958 to 5,470 s each on 16 vCPUs (Intel Xeon).", "r²SCAN+rVV10 force constants by finite differences in our DFT code (5 atoms): 65 s on 8 vCPUs (AMD EPYC).", "search for the lowest product with the learned potential PET-MAD and D3(BJ) (149 atoms): 538 s on 16 vCPUs (AMD EPYC)."]}